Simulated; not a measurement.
{"series": "XPS shifts: perfect cells of amorphous In–Ga–Zn oxides in which Zn is 5/6 of the cations", "what_changes": "how much of the rest is Ga, in place of In, and the rate of cooling where the members' names differ in it", "about": "These values are gathered from the members' own records, and the series may have further members that aren't given here. A pair of members is compared in the methods that have both. The methods disagree on it if two put it in opposite orders, each by more than any stated margin, and it's otherwise too close to tell if one is within that margin. Signs are counted likewise. A percentage is null where the mean size is within the margin. Agreement between methods doesn't show that they're right.", "quantities": [{"quantity": "the standard deviation over a film of the O 1s shift of an atom drawn at random, with the hole, in eV", "methods_and_checks": ["Plane-wave PAW DFT in VASP 6.6.1, with the potentials In_d, Ga_d_GW, Zn, O and H, at 450 eV, in a periodic amorphous cell of about 72 metal atoms, made self-consistent at the one k-point (¼, ¼, ¼). Each run begins with a rough one in PBEsol, which in a charged cell gives a BRMIX warning, as it starts from neutral atoms. Every run is a single point at a structure that r²SCAN relaxed in our DFT code, in a cell that a learned potential had quenched. r²SCAN and LAK are meta-GGAs, and HSE06 is a screened hybrid. A shift is a core electron's binding energy, as XPS sees it, less its element's mean in the perfect cell. An initial-state shift has no hole, and is that of the depth of r²SCAN's 1s level, for the metals too. A shift with the hole comes from the cost in total energy of taking an electron from one atom's O 1s, In 3d, Ga 2p or Zn 2p shell and out of the cell, while the valence electrons relax, without spin, and the atoms and the other core electrons are held. That cost less the 1s level's depth is set against its mean over eight O, or two atoms of that metal, drawn at random from the perfect cell, and the difference is added to the initial-state shift. So a cell's drawn atoms of one element have the same mean shift in every method, and the methods' agreement on the metals is partly by construction. The crystals were relaxed in r²SCAN in VASP, and then run likewise. In, Ga and Zn count as bonded to O within 2.65, 2.35 and 2.5 Å, and to H within 2.45, 2.2 and 2.25, and H to O within 1.3. An initial-state shift can have the wrong sign beside a defect: in our first 450 or so defects, r²SCAN's hole added 0.4 to 1.0 eV at a hydroxyl, and took 0.3 to 1.0 eV from a metal with trapped electrons, 0.2 ± 0.1 from a hydride's metal and 0.1 ± 0.2 from an O beside a vacancy. Beside a charged defect that was alone, with no free carriers, the shifts would be roughly 0.2 eV higher for each positive charge and lower for each negative one, which can be 100% of them, and that isn't added. The few drawn atoms leave the zero of the shifts with a hole unsure by about 0.04 eV, or 8% of a shift of 0.5 eV. In five defects' cells, a cutoff of 600 eV or four k-points moved r²SCAN's shifts by at most 0.01 eV, or 2% of their mean size. Between gases, such shifts were within about 5% of those of PySCF with all electrons, though each metal had only two or three gases. No larger cell was tried, and no second code has repeated a film. Against hydroxyls' measured O 1s shifts in eight crystalline hydroxides and oxyhydroxides, r²SCAN's were 14% (0.16 eV) off on average, mostly too small, which passes our bar of 25%. LAK's and HSE06's were 12% off. In amorphous InGaZnO₄, ZnGa₂O₄ and ZnAl₂O₄, seven separations of O 1s from a metal's line, less the same in that metal's own oxide, were 92% (0.23 eV) off in r²SCAN, which misses that bar, though the sources themselves scatter by 0.1 to 0.3 eV. The shifts of metal–metal bonds in GaSe and InSe had the right sign and were 33% too small, but are too few for a test. No shift at a vacancy or a hydride was checked. The methods share their atoms, so they can agree on a difference that is only the sample's scatter."], "members": [{"member": "In:Ga:Zn = 1:0:5, cooled at 30 K/ps", "note": "Over 48 values, with a standard error of about 0.03.", "r²SCAN": 0.29, "LAK": 0.3, "HSE06": 0.3}, {"member": "In:Ga:Zn = 0:1:5, cooled at 30 K/ps", "note": "Over 56 values, with a standard error of about 0.03.", "r²SCAN": 0.31, "LAK": 0.31, "HSE06": 0.33}], "agreement": {"margin": 0.04, "all methods": {"on_each_member's_sign": {"agree": 2, "disagree": 0}, "on_each_pair's_order": {"agree": 0, "disagree": 0, "too_close_to_tell": 1}}, "LAK against r²SCAN": {"on_each_member's_sign": {"agree": 2, "disagree": 0}, "on_each_pair's_order": {"agree": 0, "disagree": 0, "too_close_to_tell": 1}, "mean_difference": 0.005, "mean_absolute_difference_as_percent_of_the_mean_size": 1.7, "mean_absolute_difference_in_changes_between_members_as_percent_of_their_mean_size": null}, "HSE06 against r²SCAN": {"on_each_member's_sign": {"agree": 2, "disagree": 0}, "on_each_pair's_order": {"agree": 0, "disagree": 0, "too_close_to_tell": 1}, "mean_difference": 0.015, "mean_absolute_difference_as_percent_of_the_mean_size": 5.0, "mean_absolute_difference_in_changes_between_members_as_percent_of_their_mean_size": null}}}, {"quantity": "the standard deviation over a film of the Zn 2p shift of an atom drawn at random, with the hole, in eV", "methods_and_checks": ["Plane-wave PAW DFT in VASP 6.6.1, with the potentials In_d, Ga_d_GW, Zn, O and H, at 450 eV, in a periodic amorphous cell of about 72 metal atoms, made self-consistent at the one k-point (¼, ¼, ¼). Each run begins with a rough one in PBEsol, which in a charged cell gives a BRMIX warning, as it starts from neutral atoms. Every run is a single point at a structure that r²SCAN relaxed in our DFT code, in a cell that a learned potential had quenched. r²SCAN and LAK are meta-GGAs, and HSE06 is a screened hybrid. A shift is a core electron's binding energy, as XPS sees it, less its element's mean in the perfect cell. An initial-state shift has no hole, and is that of the depth of r²SCAN's 1s level, for the metals too. A shift with the hole comes from the cost in total energy of taking an electron from one atom's O 1s, In 3d, Ga 2p or Zn 2p shell and out of the cell, while the valence electrons relax, without spin, and the atoms and the other core electrons are held. That cost less the 1s level's depth is set against its mean over eight O, or two atoms of that metal, drawn at random from the perfect cell, and the difference is added to the initial-state shift. So a cell's drawn atoms of one element have the same mean shift in every method, and the methods' agreement on the metals is partly by construction. The crystals were relaxed in r²SCAN in VASP, and then run likewise. In, Ga and Zn count as bonded to O within 2.65, 2.35 and 2.5 Å, and to H within 2.45, 2.2 and 2.25, and H to O within 1.3. An initial-state shift can have the wrong sign beside a defect: in our first 450 or so defects, r²SCAN's hole added 0.4 to 1.0 eV at a hydroxyl, and took 0.3 to 1.0 eV from a metal with trapped electrons, 0.2 ± 0.1 from a hydride's metal and 0.1 ± 0.2 from an O beside a vacancy. Beside a charged defect that was alone, with no free carriers, the shifts would be roughly 0.2 eV higher for each positive charge and lower for each negative one, which can be 100% of them, and that isn't added. The few drawn atoms leave the zero of the shifts with a hole unsure by about 0.04 eV, or 8% of a shift of 0.5 eV. In five defects' cells, a cutoff of 600 eV or four k-points moved r²SCAN's shifts by at most 0.01 eV, or 2% of their mean size. Between gases, such shifts were within about 5% of those of PySCF with all electrons, though each metal had only two or three gases. No larger cell was tried, and no second code has repeated a film. Against hydroxyls' measured O 1s shifts in eight crystalline hydroxides and oxyhydroxides, r²SCAN's were 14% (0.16 eV) off on average, mostly too small, which passes our bar of 25%. LAK's and HSE06's were 12% off. In amorphous InGaZnO₄, ZnGa₂O₄ and ZnAl₂O₄, seven separations of O 1s from a metal's line, less the same in that metal's own oxide, were 92% (0.23 eV) off in r²SCAN, which misses that bar, though the sources themselves scatter by 0.1 to 0.3 eV. The shifts of metal–metal bonds in GaSe and InSe had the right sign and were 33% too small, but are too few for a test. No shift at a vacancy or a hydride was checked. The methods share their atoms, so they can agree on a difference that is only the sample's scatter."], "members": [{"member": "In:Ga:Zn = 1:0:5, cooled at 30 K/ps", "note": "Over 12 values, with a standard error of about 0.03.", "r²SCAN": 0.16, "LAK": 0.17, "HSE06": 0.17}, {"member": "In:Ga:Zn = 0:1:5, cooled at 30 K/ps", "note": "Over 14 values, with a standard error of about 0.07.", "r²SCAN": 0.39, "LAK": 0.4, "HSE06": 0.4}], "agreement": {"margin": 0.11, "all methods": {"on_each_member's_sign": {"agree": 2, "disagree": 0}, "on_each_pair's_order": {"agree": 1, "disagree": 0}}, "LAK against r²SCAN": {"on_each_member's_sign": {"agree": 2, "disagree": 0}, "on_each_pair's_order": {"agree": 1, "disagree": 0}, "mean_difference": 0.01, "mean_absolute_difference_as_percent_of_the_mean_size": 3.6, "mean_absolute_difference_in_changes_between_members_as_percent_of_their_mean_size": 0.0}, "HSE06 against r²SCAN": {"on_each_member's_sign": {"agree": 2, "disagree": 0}, "on_each_pair's_order": {"agree": 1, "disagree": 0}, "mean_difference": 0.01, "mean_absolute_difference_as_percent_of_the_mean_size": 3.6, "mean_absolute_difference_in_changes_between_members_as_percent_of_their_mean_size": 0.0}}}, {"quantity": "the mean over a film of the binding energy of O 1s less Zn 2p's, less the same in crystalline ZnO, in eV", "methods_and_checks": ["Plane-wave PAW DFT in VASP 6.6.1, with the potentials In_d, Ga_d_GW, Zn, O and H, at 450 eV, in a periodic amorphous cell of about 72 metal atoms, made self-consistent at the one k-point (¼, ¼, ¼). Each run begins with a rough one in PBEsol, which in a charged cell gives a BRMIX warning, as it starts from neutral atoms. Every run is a single point at a structure that r²SCAN relaxed in our DFT code, in a cell that a learned potential had quenched. r²SCAN and LAK are meta-GGAs, and HSE06 is a screened hybrid. A shift is a core electron's binding energy, as XPS sees it, less its element's mean in the perfect cell. An initial-state shift has no hole, and is that of the depth of r²SCAN's 1s level, for the metals too. A shift with the hole comes from the cost in total energy of taking an electron from one atom's O 1s, In 3d, Ga 2p or Zn 2p shell and out of the cell, while the valence electrons relax, without spin, and the atoms and the other core electrons are held. That cost less the 1s level's depth is set against its mean over eight O, or two atoms of that metal, drawn at random from the perfect cell, and the difference is added to the initial-state shift. So a cell's drawn atoms of one element have the same mean shift in every method, and the methods' agreement on the metals is partly by construction. The crystals were relaxed in r²SCAN in VASP, and then run likewise. In, Ga and Zn count as bonded to O within 2.65, 2.35 and 2.5 Å, and to H within 2.45, 2.2 and 2.25, and H to O within 1.3. An initial-state shift can have the wrong sign beside a defect: in our first 450 or so defects, r²SCAN's hole added 0.4 to 1.0 eV at a hydroxyl, and took 0.3 to 1.0 eV from a metal with trapped electrons, 0.2 ± 0.1 from a hydride's metal and 0.1 ± 0.2 from an O beside a vacancy. Beside a charged defect that was alone, with no free carriers, the shifts would be roughly 0.2 eV higher for each positive charge and lower for each negative one, which can be 100% of them, and that isn't added. The few drawn atoms leave the zero of the shifts with a hole unsure by about 0.04 eV, or 8% of a shift of 0.5 eV. In five defects' cells, a cutoff of 600 eV or four k-points moved r²SCAN's shifts by at most 0.01 eV, or 2% of their mean size. Between gases, such shifts were within about 5% of those of PySCF with all electrons, though each metal had only two or three gases. No larger cell was tried, and no second code has repeated a film. Against hydroxyls' measured O 1s shifts in eight crystalline hydroxides and oxyhydroxides, r²SCAN's were 14% (0.16 eV) off on average, mostly too small, which passes our bar of 25%. LAK's and HSE06's were 12% off. In amorphous InGaZnO₄, ZnGa₂O₄ and ZnAl₂O₄, seven separations of O 1s from a metal's line, less the same in that metal's own oxide, were 92% (0.23 eV) off in r²SCAN, which misses that bar, though the sources themselves scatter by 0.1 to 0.3 eV. The shifts of metal–metal bonds in GaSe and InSe had the right sign and were 33% too small, but are too few for a test. No shift at a vacancy or a hydride was checked. The methods share their atoms, so they can agree on a difference that is only the sample's scatter."], "members": [{"member": "In:Ga:Zn = 1:0:5, cooled at 30 K/ps", "note": "Over 6 values, with a standard error of about 0.03.", "r²SCAN": -0.44, "LAK": -0.44, "HSE06": -0.42}, {"member": "In:Ga:Zn = 0:1:5, cooled at 30 K/ps", "note": "Over 7 values, with a standard error of about 0.04.", "r²SCAN": -0.3, "LAK": -0.29, "HSE06": -0.29}], "agreement": {"margin": 0.05, "all methods": {"on_each_member's_sign": {"agree": 2, "disagree": 0}, "on_each_pair's_order": {"agree": 1, "disagree": 0}}, "LAK against r²SCAN": {"on_each_member's_sign": {"agree": 2, "disagree": 0}, "on_each_pair's_order": {"agree": 1, "disagree": 0}, "mean_difference": 0.005, "mean_absolute_difference_as_percent_of_the_mean_size": 1.4, "mean_absolute_difference_in_changes_between_members_as_percent_of_their_mean_size": 7.1}, "HSE06 against r²SCAN": {"on_each_member's_sign": {"agree": 2, "disagree": 0}, "on_each_pair's_order": {"agree": 1, "disagree": 0}, "mean_difference": 0.015, "mean_absolute_difference_as_percent_of_the_mean_size": 4.1, "mean_absolute_difference_in_changes_between_members_as_percent_of_their_mean_size": 7.1}}}]}